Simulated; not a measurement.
{"formula": "Ba5Ta4O15", "space_group": "P-3m1", "property": "point defect", "of": {"defect": "Mo on Ta's site", "site": ["Ta", "2c", 0, 0, 0.3137]}, "method": {"name": "HSE06 supercell at one k-point, with the atoms held where r²SCAN left them after a search in PBEsol, and corrected for its size", "program": "VASP 6.6.1, with our DFT code for the band gap and the permittivities, and pydefect 0.10.1 for the correction", "known_error": "Twenty donors' levels were 0.13 eV from measured ones on average, but the eight deeper than 0.1 eV were 0.3 off and the worst 1.2."}, "notes": ["Where Mo has a partly filled d or f shell, its levels are less sure, since its structures and spins are r²SCAN's, and a hybrid too can misplace such a shell.", "Each charge's spin was chosen in PBEsol, at a k-point that splits degenerate levels, so a higher one may be the true one. Only the nearest neighbours are listed, so longer bonds may be left out.", "In such a compound of Ta, HSE06's gap may be too wide as well as too narrow, and the levels' depths err with it.", "The remaining notes are on the crystal's structure and ground state.", "In a wide-gap oxide of Ti, V, Nb, Ta, Mo or W, the gap in r²SCAN is typically 0 to 15% below the measured edge of absorption, by our tests.", "With spin–orbit coupling a gap in r²SCAN is usually too narrow, so it needn't be nearer the real one than the gap without."], "caution": "Some of these results are doubtful; see the notes after them.", "values": {"host_band_gap_eV": 4.53, "stable_charges": [1, 0, -1], "transition_levels": [{"charges": "+1/0", "above_valence_band_eV": 3.39, "below_conduction_band_eV": 1.14}, {"charges": "0/-1", "above_valence_band_eV": 4.22, "below_conduction_band_eV": 0.31}]}, "structure": {"cell": {"a": 5.8, "c": 11.85}, "sites": [["Ba", "1a", 0, 0, 0], ["Ba", "2d", "1/3", "2/3", 0.2114], ["Ba", "2d", "1/3", "2/3", 0.5681], ["Ta", "2c", 0, 0, 0.3137], ["Ta", "2d", "1/3", "2/3", 0.8962], ["O", "3e", 0.5, 0, 0], ["O", "6i", 0.1633, 0.8367, 0.3859], ["O", "6i", 0.1689, 0.8311, 0.8093]], "relaxed_in": "r²SCAN", "starting_structure": "a measured one from the Crystallography Open Database"}, "ground_state": {"method": "r²SCAN", "program": "our DFT code", "energy_above_hull_meV_per_atom": 0, "magnetic_order": "none"}, "notes_on_the_results": {"notes": ["Charges from +1 to −3 were calculated, in a supercell of 72 atoms whose images lie 10.0 Å apart. There, at one mean-value k-point, away from Γ, VASP relaxed 19 defect structures with PBEsol, and then, with r²SCAN, the best at each charge that the defect held. A relaxation stops, often at its first step in the second functional, once it is predicted to gain under 4 meV more in the first or 8 meV in the second, and that gain is counted. One that runs out of steps may have up to 50 meV left. The size correction (after Kumagai and Oba) uses a static permittivity of 19 to 49 by axis. Of two sites it is on the one that is lowest at a charge of +1, by 0.97 eV in PBEsol. Its other charges were started only there, and on another site its levels may differ.", "VASP then ran HSE06 on four of the defect's structures and on the perfect cell, with the atoms held. Those are the states that were stable in r²SCAN or might become so, and the hybrid hasn't tested any other charge. The valence-band top is the perfect cell's highest level, moved by r²SCAN's step from its k-point to the true top, and the gap of 4.5 eV is HSE06's by our DFT code. These values leave out spin–orbit coupling, which narrows the ground state's gap by 0.11 eV.", "As the Fermi level rises through the gap, the defect's charge goes from +1 to 0, then −1. (+1/0) lies 3.39 eV above the valence-band top and 1.14 eV below the conduction-band bottom. (0/−1) lies 4.22 eV above the valence-band top and 0.31 eV below the conduction-band bottom.", "Counting from the valence-band top, the study from r²SCAN's energies, in the same gap, has (+1/0) at 3.54 eV; (0/−1) at 4.14 eV.", "At a charge of +1, it has 6 O at 1.76 to 2.20 Å, where Ta had 6 O at 1.85 to 2.24 Å. At a charge of 0, with one unpaired electron and 80% of the atoms' spin on one Mo, it has 6 O at 1.78 to 2.24 Å, where Ta had 6 O at 1.85 to 2.24 Å. At a charge of −1, with two unpaired electrons and 76% of the atoms' spin on one Mo, it has 6 O at 1.85 to 2.26 Å, where Ta had 6 O at 1.85 to 2.24 Å.", "In HSE06 some of the charge is in a band at a charge of −3, so that state is left out.", "At a charge of +1, HSE06 leaves a force of 0.8 eV/Å, net of any in the perfect cell, on an atom, so that state might gain up to some tenths of an eV by relaxing."]}, "run_times": {"this_property": ["Our DFT code, HSE06 single point with band energies (24 atoms, 36 k-points, bands at 1 k-point): 71 s on 16 vCPUs (AMD EPYC).", "Our DFT code, r²SCAN single point with band energies (24 atoms, 75 k-points, bands at 4 k-points): 15 s on 4 vCPUs (AMD EPYC).", "Our DFT code, r²SCAN DFPT Γ-point phonons, permittivity and Born charges with their ground state (24 atoms, 36 k-points, further k-points of its own for the field's response): 56 s on 16 vCPUs (AMD EPYC).", "pydefect, finite-size charge corrections, 24 runs: 2 to 3 s each on 4 vCPUs (AMD EPYC), summing to 55 s.", "Its runs, timed or not, include those on the perfect crystal, and the semilocal search for the defect's structures."]}}